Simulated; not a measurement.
{"formula": "VIrZn2", "space_group": "F-43m", "property": "elastic stiffness", "method": {"name": "r²SCAN, from the stresses under strains of about 1% with the atoms relaxed, at 0 K", "program": "dft", "known_error": "In our tests of r²SCAN on semiconductors and insulators without moments, the bulk modulus was typically 6% from the measured one (167 crystals), and the shear modulus 4%, mostly too high (57). The strained cells have tetrahedra with Blöchl's correction."}, "notes": ["The constants are the independent ones, in Voigt's notation.", "The first three moduli are a polycrystal's, as Hill's means of Reuss's and Voigt's bounds, and they give the sound speeds and the Debye temperature. The hydrostatic bulk modulus is a single crystal's, in the limit of zero pressure. The minimum conductivity is Cahill's estimate of what vibrations alone would carry in the same solid fully disordered, at high temperature, and isn't the crystal's.", "An elastically stable crystal can still have unstable vibrations.", "The values leave out spin–orbit coupling.", "The remaining notes are on the crystal's structure and ground state.", "In an intermetallic compound, boride, carbide or silicide of a transition metal, the gap in r²SCAN can be too wide as well as too narrow."], "caution": "Some of these results are doubtful; see the notes after them.", "values": {"bulk_modulus_GPa": 200, "shear_modulus_GPa": 36.3, "young_modulus_GPa": 103, "poisson_ratio": 0.41, "elastically_stable": true, "elastic_constants_GPa": {"C11": 206, "C12": 197, "C44": 101}, "density_g_per_cm3": 11.5, "hydrostatic_bulk_modulus_GPa": 200, "bulk_modulus_bounds_GPa": [200, 200], "shear_modulus_bounds_GPa": [10.5, 62.2], "universal_anisotropy_index": 25, "bulk_over_shear_modulus": 5.5, "young_moduli_along_x_y_z_GPa": [13.3, 13.3, 13.3], "linear_compressibilities_along_x_y_z_per_TPa": [1.67, 1.67, 1.67], "longitudinal_sound_speed_km_per_s": 4.65, "transverse_sound_speed_km_per_s": 1.78, "mean_sound_speed_km_per_s": 2.02, "debye_temperature_K": 252, "minimum_lattice_thermal_conductivity_W_per_m_K": 0.8}, "structure": {"cell": {"a": 6}, "sites": [["V", "4a", 0, 0, 0], ["Ir", "4c", 0.25, 0.25, 0.25], ["Zn", "4b", 0.5, 0.5, 0.5], ["Zn", "4d", 0.75, 0.75, 0.75]], "relaxed_in": "r²SCAN", "starting_structure": "a calculated one from the Open Quantum Materials Database"}, "ground_state": {"method": "r²SCAN", "program": "dft", "energy_above_hull_meV_per_atom": 74, "magnetic_order": "none"}, "notes_on_the_results": {"notes": ["The crystal is so anisotropic that its polycrystal's shear modulus, and what follows from that, is only a rough guide."]}, "run_times": {"this_property": ["r²SCAN relaxation in a fixed cell for the elastic constants, 2 runs (4 atoms, 17×17×17 k-mesh, 4 steps): 12 to 28 s each on 16 vCPUs (Intel Xeon)."]}}